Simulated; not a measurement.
{"formula": "Ti5Ni4Zn", "space_group": "P4/mmm", "property": "orbital make-up of the electronic states", "method": {"name": "r²SCAN, with Löwdin's projections of the states", "program": "our DFT code", "known_error": "In our tests on 61 crystals, our DFT code and VASP agreed within 0.05 eV on a centre and 1 point on a share nine times in ten, but another choice of orbitals often changes a share by 10 to 60% of itself, and typically moves a centre by 0.1 eV, or by 0.3 for an early metal's d and 0.7 for a metal's p."}, "notes": ["Our DFT code projects the states on free atoms' orbitals, made orthogonal by Löwdin's method, and our own script averages over energy, so counts and shares are approximate.", "A shell's centre is the mean energy of the middle 80% of its filled states, over all its element's atoms, and its marks are the means around their 10% and 90% points. Its count includes its share of the bonds, so a formally empty shell has one too.", "In our tests against measurement (in arXiv:1505.05245 and arXiv:2007.11150), r²SCAN put the d states of Zn and Cd 1.6 to 3.2 eV too high.", "Energies are from the Fermi level, and states are counted down to −12 eV, or −17 for Ti 3d and Zn 3d. A shell may have gaps between its marks, so its centre is a mean and needn't be a level. Weight in a distant band can pull a mark far out, and the centre too.", "Densities of states are of both spins, and are converged to about 5%, except beside narrow peaks and in dips. Those at the Fermi level are averaged over about 0.1 eV, so beside a steep edge they take in its tail.", "The rest of the states lies in shells that aren't named, such as most elements' outer s, or in no orbital, as between the atoms. Most metals' empty p shells aren't projected on, so their neighbours' counts and shares take in part of that weight.", "The remaining notes are on the crystal's structure and ground state.", "r²SCAN can give a metal moments that are too large, or that the real one lacks, and can choose the wrong order."], "caution": "The crystal's structure or ground state is in some doubt; see the notes after the results.", "structure": {"cell": {"a": 2.912, "c": 16.368}, "sites": [["Ti", "1a", 0, 0, 0], ["Ti", "2g", 0, 0, 0.1934], ["Ti", "2g", 0, 0, 0.3857], ["Ni", "2h", 0.5, 0.5, 0.1065], ["Ni", "2h", 0.5, 0.5, 0.2799], ["Zn", "1d", 0.5, 0.5, 0.5]], "relaxed_in": "r²SCAN", "starting_structure": "a calculated one from the Alexandria database"}, "values": {"filled_shells": {"Ti 3d": {"electrons_per_atom": 3.0, "centre_eV": -2.06, "lower_mark_eV": -4.2, "upper_mark_eV": -0.3}, "Ni 3d": {"electrons_per_atom": 8.8, "centre_eV": -2.52, "lower_mark_eV": -3.6, "upper_mark_eV": -1.2}, "Zn 3d": {"electrons_per_atom": 9.9, "centre_eV": -7.22, "lower_mark_eV": -7.5, "upper_mark_eV": -7.0}}, "states_at_the_fermi_level_per_eV_per_atom": 0.82, "mean_states_per_eV_per_atom_in_ranges_from_the_fermi_level": {"−1.5 to 0 eV": 0.8, "−0.3 to 0 eV": 0.96, "0 to 0.3 eV": 0.91, "0 to 1.5 eV": 1.12}, "shares_at_the_fermi_level_percent": {"Ti 3d": 58, "Ni 3d": 26, "the rest": 16}, "states_at_the_fermi_level_per_eV_per_atom_of_its_element": {"Ti 3d": 0.95, "Ni 3d": 0.53, "Zn 3d": 0.014}}, "ground_state": {"method": "r²SCAN", "program": "our DFT code", "energy_above_hull_meV_per_atom": 60, "magnetic_order": "antiferromagnetic", "kind_of_order_is_decided_in_this_method": false}, "notes_on_the_results": {"notes": ["Within 1.5 eV of the Fermi level the density of states, per eV and atom and averaged over about 0.1 eV, is highest (1.37) at +0.75 eV. Within 1.5 eV of the Fermi level it is lowest (0.49) at −1.45 eV.", "The remaining notes are on the crystal's structure and ground state.", "The magnetic order is undecided, since the lowest states are too close to rank with confidence."]}, "run_times": {"this_property": ["Our DFT code, r²SCAN single point with density of states (20 atoms, 432 k-points, 1,452-point k-mesh for the density of states, spin-polarised): 2.6 min on 16 vCPUs (Intel Xeon)."]}}